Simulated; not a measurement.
{"material": "amorphous Al₂O₃ on InGaAs₂", "family": "amorphous oxides melted in DFT on cubic channels", "design": {"channel": "InGaAs2", "host": "Al", "guest": null, "share": 0.1, "nitrogen": 0}, "what": "one periodic stack of amorphous Al₂O₃ and InGaAs₂(001), with two interfaces", "formula": "Al68Ga24In24As40O114", "method": "A stack is periodic, with two abrupt interfaces on InGaAs₂(001), and has no native oxide, interlayer, hydrogen or fixed charge. Both of the channel's faces end in Ga and In. The insulator has just enough extra anions to take the electrons of the faces' cut bonds. The channel is an unstrained, ordered cell of eight atoms, and not a random alloy. The insulator was first melted and quenched between the faces by the learned potential PET-MAD. It was melted again by Langevin dynamics in r²SCAN (420 eV, Γ point, steps of 3 fs, every mass set to 25 u), for 3.6 ps at 4500 K, and cooled over 8.1 ps. The channel was held as the potential had left it, and its outer three planes were freed below 1100 K. Then r²SCAN relaxed it for up to about eight steps at one k-point, with the channel's inner planes held, and lined up the two sides by the potentials at their atoms. The insulator's edges are medians over 6 cells of the glass alone, which PET-MAD quenched and r²SCAN relaxed. They are from PBE0 with 1/ε∞ of exact exchange, in one snapshot of PET-MAD's zero-point and 300 K vibrations. The channel's edges are HSE06's at r²SCAN's lattice, with the valence edge raised as spin–orbit coupling raises r²SCAN's. The code is our DFT code, but for the channel's lattice and spin–orbit shift and the glass's ε∞, which are VASP's.", "check_against_measurements": {"summary": "This method failed its check, on eight pairs whose measured values were already known, all by internal photoemission in one group. The insulator's conduction edge over the channel's valence edge was 0.46 eV off about its mean miss (root mean square), where 0.35 was asked. The same stacks gave about 0.6 without the DFT melt, and one value for every pair would give 0.22. The edge lay 0.4 eV too low on silicon, on average, with ZrO₂'s 0.9 eV too low, and 0.4 eV too high on Ge and GaAs. Barriers for holes weren't scored. The channel's gap, which the barrier for electrons subtracts, is unchecked, as are the density, the permittivity and the bonds.", "properties": {}}, "caveats": ["The channel's faces keep much of the shape that the potential gave them. In trials, about three quarters of silicon's bonds to the insulator outlasted the DFT melt, and a third of Ge's and GaAs's. A silica-rich glass may melt only in part, as half or more of a silica layer's bonds outlasted it too.", "A stack has a gap if r²SCAN gives it over 0.3 eV at its one k-point. The others are averaged in, and the mean is unsound if they are the majority.", "By our own rule, a cell is partly crystallised if its cations' strongest Bragg peak is over half a perfect crystal's. Glassy ones have 0.15 to 0.4 of it, and some lie between.", "The hybrid's gaps of these glasses can miss those of real films by about 2 eV either way. Silica's is 9.9 eV against a measured 8.9 (Afanas'ev and Stesmans, 2000)."], "against_photoemission": "In this design's mean, the insulator's conduction edge over the channel's valence edge is within 0.1 eV of one group's measured value, and the barrier for holes is 1.15 eV above what follows from that group's gap of the insulator. Without the DFT melt, the insulator's conduction edge over the channel's valence edge is 0.13 eV above one group's measured value, and the barrier for holes is 1.07 eV above what follows from that group's gap of the insulator.", "this_stack": {"electron_barrier_ev": 2.55, "hole_barrier_ev": 4.179, "r2scan_gap_at_one_k_point_ev": 1.12}, "mean_of_all_stacks": {"electron_barrier_ev": 2.981, "hole_barrier_ev": 3.748, "percent_with_a_gap": 100.0}, "partly_crystallised": false, "strongest_bragg_peak_of_the_cations": 0.244, "mean_atom_of_the_channel_faces": {"bonds_to_insulator_anions": 2.25, "bonds_to_insulator_cations": 0.188, "bonds_along_the_face": 0.0, "share_with_under_four_bonds": 0.062}, "largest_force_left_ev_angstrom": 0.086, "without_the_dft_melt": {"electron_barrier_ev": 3.576, "hole_barrier_ev": 3.153}, "share_of_face_bonds_that_outlasted_the_dft_melt": 0.19, "share_of_insulator_bonds_that_outlasted_it": 0.12, "oxygen_oxygen_bonds": 0, "structure_from_learned_potential": {"lattice_angstrom": [[11.782, 0.0, 0.0], [0.0, 11.782, 0.0], [0.0, 0.0, 32.962]], "sites_fractional": [["Ga", 0.0236, 0.0194, 0.4355], ["In", 0.2431, 0.2468, 0.4423], ["Ga", 0.9859, 0.521, 0.4411], ["In", 0.2335, 0.7174, 0.4378], ["Ga", 0.5629, 0.0236, 0.4581], ["In", 0.7757, 0.2572, 0.4469], ["Ga", 0.5051, 0.4706, 0.4471], ["In", 0.7903, 0.7891, 0.4472], ["As", 0.1142, 0.3871, 0.403], ["As", 0.4042, 0.1252, 0.4087], ["As", 0.1318, 0.8763, 0.3972], ["As", 0.4012, 0.6165, 0.4038], ["As", 0.6253, 0.3652, 0.4006], ["As", 0.8972, 0.1397, 0.3973], ["As", 0.6248, 0.8831, 0.4061], ["As", 0.8808, 0.6433, 0.3969], ["Ga", 0.0092, 0.262, 0.355], ["In", 0.2684, 0.0118, 0.3581], ["Ga", 0.0063, 0.7583, 0.3547], ["In", 0.2559, 0.5036, 0.3572], ["Ga", 0.5014, 0.2476, 0.358], ["In", 0.7545, 0.0057, 0.3578], ["Ga", 0.5045, 0.7543, 0.3589], ["In", 0.7489, 0.502, 0.3571], ["As", 0.1151, 0.125, 0.3127], ["As", 0.385, 0.375, 0.3127], ["As", 0.1151, 0.625, 0.3127], ["As", 0.385, 0.875, 0.3127], ["As", 0.6151, 0.125, 0.3127], ["As", 0.885, 0.375, 0.3127], ["As", 0.6151, 0.625, 0.3127], ["As", 0.885, 0.875, 0.3127], ["Ga", 0.0, 0.0, 0.2681], ["In", 0.25, 0.25, 0.2681], ["Ga", 0.0, 0.5, 0.2681], ["In", 0.25, 0.75, 0.2681], ["Ga", 0.5, 0.0, 0.2681], ["In", 0.75, 0.25, 0.2681], ["Ga", 0.5, 0.5, 0.2681], ["In", 0.75, 0.75, 0.2681], ["As", 0.1151, 0.375, 0.2234], ["As", 0.385, 0.125, 0.2234], ["As", 0.1151, 0.875, 0.2234], ["As", 0.385, 0.625, 0.2234], ["As", 0.6151, 0.375, 0.2234], ["As", 0.885, 0.125, 0.2234], ["As", 0.6151, 0.875, 0.2234], ["As", 0.885, 0.625, 0.2234], ["Ga", 0.0, 0.25, 0.1787], ["In", 0.25, 0.0, 0.1787], ["Ga", 0.0, 0.75, 0.1787], ["In", 0.25, 0.5, 0.1787], ["Ga", 0.5, 0.25, 0.1787], ["In", 0.75, 0.0, 0.1787], ["Ga", 0.5, 0.75, 0.1787], ["In", 0.75, 0.5, 0.1787], ["As", 0.1151, 0.125, 0.134], ["As", 0.385, 0.375, 0.134], ["As", 0.1151, 0.625, 0.134], ["As", 0.385, 0.875, 0.134], ["As", 0.6151, 0.125, 0.134], ["As", 0.885, 0.375, 0.134], ["As", 0.6151, 0.625, 0.134], ["As", 0.885, 0.875, 0.134], ["Ga", 0.0045, 0.002, 0.0891], ["In", 0.245, 0.2545, 0.0862], ["Ga", 0.0048, 0.4966, 0.0882], ["In", 0.2364, 0.7623, 0.088], ["Ga", 0.4988, 0.9996, 0.0937], ["In", 0.7541, 0.2477, 0.0903], ["Ga", 0.4906, 0.5018, 0.0904], ["In", 0.7534, 0.7489, 0.0901], ["As", 0.1113, 0.3844, 0.0353], ["As", 0.3781, 0.1055, 0.0483], ["As", 0.0893, 0.8708, 0.0412], ["As", 0.3631, 0.6191, 0.0458], ["As", 0.5975, 0.3568, 0.0508], ["As", 0.8974, 0.1399, 0.0427], ["As", 0.616, 0.8812, 0.0505], ["As", 0.8759, 0.6104, 0.046], ["Ga", 0.9638, 0.2916, 0.9899], ["In", 0.2283, 0.0016, 0.0025], ["Ga", 0.9583, 0.6824, 0.9847], ["In", 0.2313, 0.5257, 0.9862], ["Ga", 0.5122, 0.2085, 0.0076], ["In", 0.746, 0.0165, 0.0096], ["Ga", 0.5019, 0.742, 0.0155], ["In", 0.7152, 0.493, 0.0106], ["Al", 0.0707, 0.4878, 0.6527], ["Al", 0.4944, 0.2052, 0.5817], ["O", 0.1499, 0.2138, 0.7333], ["O", 0.5132, 0.6545, 0.65], ["O", 0.613, 0.1098, 0.9827], ["O", 0.9036, 0.049, 0.525], ["O", 0.0025, 0.235, 0.9407], ["Al", 0.8165, 0.27, 0.708], ["Al", 0.859, 0.6887, 0.6363], ["O", 0.0305, 0.1158, 0.6574], ["Al", 0.3824, 0.8622, 0.8421], ["Al", 0.2298, 0.5457, 0.7244], ["O", 0.7692, 0.4498, 0.8827], ["O", 0.7326, 0.3189, 0.5071], ["O", 0.0967, 0.1808, 0.5589], ["Al", 0.4494, 0.1568, 0.7047], ["O", 0.4664, 0.6943, 0.8009], ["Al", 0.91, 0.9387, 0.9347], ["Al", 0.3595, 0.5042, 0.9045], ["O", 0.139, 0.7966, 0.8913], ["Al", 0.4603, 0.7778, 0.6742], ["O", 0.1542, 0.4348, 0.6941], ["O", 0.2042, 0.1891, 0.809], ["Al", 0.0337, 0.8144, 0.5811], ["O", 0.3334, 0.5909, 0.5667], ["O", 0.5047, 0.2041, 0.522], ["Al", 0.6936, 0.9167, 0.6618], ["Al", 0.4235, 0.4794, 0.5862], ["Al", 0.8669, 0.8254, 0.8388], ["O", 0.3583, 0.5505, 0.7023], ["O", 0.0776, 0.6281, 0.468], ["O", 0.8223, 0.51, 0.8013], ["O", 0.6778, 0.7766, 0.7625], ["O", 0.3339, 0.9415, 0.8845], ["Al", 0.6395, 0.0664, 0.9317], ["Al", 0.1894, 0.5586, 0.5791], ["O", 0.2784, 0.41, 0.9377], ["Al", 0.3537, 0.7107, 0.5354], ["Al", 0.6002, 0.6116, 0.5303], ["Al", 0.6229, 0.5817, 0.623], ["Al", 0.0677, 0.3609, 0.7295], ["Al", 0.6959, 0.0744, 0.7337], ["O", 0.8413, 0.6841, 0.8594], ["O", 0.1856, 0.419, 0.5665], ["Al", 0.4808, 0.0706, 0.7942], ["O", 0.4295, 0.149, 0.8368], ["O", 0.2388, 0.999, 0.6142], ["O", 0.395, 0.3931, 0.4734], ["Al", 0.4848, 0.2296, 0.8801], ["Al", 0.5854, 0.6485, 0.9467], ["Al", 0.6521, 0.2004, 0.5221], ["O", 0.8995, 0.7556, 0.5893], ["O", 0.5806, 0.5636, 0.7322], ["O", 0.1138, 0.115, 0.4659], ["Al", 0.8925, 0.4263, 0.7701], ["Al", 0.1954, 0.7322, 0.936], ["O", 0.8128, 0.158, 0.74], ["O", 0.9581, 0.5926, 0.6606], ["O", 0.272, 0.8809, 0.7485], ["O", 0.3341, 0.2237, 0.8948], ["Al", 0.1016, 0.7129, 0.5108], ["O", 0.1631, 0.0806, 0.882], ["O", 0.175, 0.5821, 0.6312], ["O", 0.6389, 0.4885, 0.6656], ["O", 0.8911, 0.6045, 0.9374], ["Al", 0.4187, 0.8653, 0.9247], ["Al", 0.4902, 0.5332, 0.6834], ["O", 0.3947, 0.8384, 0.5611], ["Al", 0.1861, 0.9388, 0.9032], ["O", 0.1109, 0.671, 0.9739], ["Al", 0.9778, 0.8974, 0.7712], ["O", 0.4201, 0.4488, 0.6382], ["O", 0.4519, 0.7597, 0.7282], ["O", 0.1009, 0.8122, 0.6304], ["O", 0.4109, 0.0796, 0.5832], ["O", 0.4574, 0.9304, 0.8062], ["O", 0.3553, 0.536, 0.8501], ["O", 0.694, 0.8603, 0.8439], ["Al", 0.3112, 0.2637, 0.945], ["Al", 0.531, 0.8337, 0.5343], ["O", 0.3635, 0.2887, 0.7055], ["O", 0.6761, 0.1228, 0.4757], ["Al", 0.7839, 0.7121, 0.5576], ["O", 0.6193, 0.5702, 0.8491], ["Al", 0.3351, 0.7597, 0.7688], ["Al", 0.8176, 0.4749, 0.9321], ["Al", 0.9718, 0.0931, 0.5679], ["O", 0.6153, 0.6423, 0.9996], ["Al", 0.1846, 0.7167, 0.659], ["O", 0.9938, 0.3079, 0.7774], ["O", 0.9179, 0.9173, 0.4555], ["O", 0.4555, 0.2139, 0.6378], ["O", 0.2675, 0.8716, 0.9493], ["O", 0.7829, 0.015, 0.9448], ["O", 0.2315, 0.9935, 0.528], ["Al", 0.4804, 0.6291, 0.8491], ["O", 0.6488, 0.1952, 0.5775], ["O", 0.6058, 0.1645, 0.8966], ["O", 0.2468, 0.736, 0.5006], ["O", 0.2867, 0.6207, 0.93], ["O", 0.7827, 0.3984, 0.732], ["O", 0.033, 0.8374, 0.5257], ["Al", 0.1441, 0.2974, 0.5908], ["O", 0.132, 0.5921, 0.8365], ["O", 0.418, 0.3419, 0.5663], ["Al", 0.5545, 0.6916, 0.7576], ["O", 0.8116, 0.8002, 0.5112], ["O", 0.5556, 0.9423, 0.9181], ["O", 0.0534, 0.9882, 0.9368], ["Al", 0.9483, 0.244, 0.6443], ["O", 0.4737, 0.7767, 0.8757], ["O", 0.8503, 0.3924, 0.9746], ["Al", 0.7897, 0.7885, 0.7214], ["O", 0.5518, 0.8826, 0.6609], ["O", 0.6845, 0.7359, 0.9183], ["O", 0.5002, 0.3758, 0.884], ["O", 0.1038, 0.6677, 0.5609], ["O", 0.8856, 0.8694, 0.8892], ["O", 0.8122, 0.6311, 0.718], ["O", 0.7361, 0.0174, 0.6283], ["O", 0.0316, 0.0436, 0.76], ["O", 0.6704, 0.507, 0.9445], ["Al", 0.0757, 0.0922, 0.708], ["O", 0.3095, 0.8034, 0.667], ["Al", 0.9121, 0.9124, 0.5086], ["O", 0.0188, 0.8214, 0.8172], ["O", 0.44, 0.2717, 0.9669], ["O", 0.4011, 0.151, 0.7583], ["O", 0.6278, 0.0392, 0.7812], ["O", 0.5919, 0.1397, 0.7059], ["Al", 0.2791, 0.1481, 0.8532], ["Al", 0.2807, 0.927, 0.6998], ["Al", 0.8381, 0.7313, 0.9127], ["Al", 0.7511, 0.1556, 0.6159], ["Al", 0.1336, 0.7387, 0.8385], ["O", 0.5376, 0.9484, 0.504], ["Al", 0.395, 0.3016, 0.5147], ["O", 0.484, 0.6968, 0.511], ["O", 0.1396, 0.9679, 0.6894], ["O", 0.355, 0.0533, 0.682], ["O", 0.1293, 0.659, 0.705], ["Al", 0.1022, 0.9743, 0.6361], ["O", 0.2164, 0.1507, 0.9621], ["O", 0.6376, 0.7518, 0.5568], ["Al", 0.3188, 0.9694, 0.5678], ["O", 0.5585, 0.5367, 0.5759], ["O", 0.477, 0.7645, 0.9595], ["O", 0.8922, 0.8083, 0.9608], ["O", 0.8913, 0.1852, 0.5967], ["O", 0.0368, 0.3593, 0.6243], ["Al", 0.3564, 0.3228, 0.6535], ["O", 0.4963, 0.5749, 0.91], ["Al", 0.7703, 0.5591, 0.8443], ["O", 0.7925, 0.2489, 0.6562], ["Al", 0.2912, 0.264, 0.755], ["Al", 0.9743, 0.6367, 0.7166], ["O", 0.9988, 0.5016, 0.7426], ["O", 0.8678, 0.4438, 0.4649], ["O", 0.7879, 0.7913, 0.6657], ["O", 0.9433, 0.7903, 0.7343], ["O", 0.7392, 0.9391, 0.7149], ["Al", 0.0976, 0.132, 0.9291], ["O", 0.7586, 0.5831, 0.53], ["O", 0.8407, 0.9122, 0.7943], ["O", 0.2619, 0.6252, 0.7693], ["Al", 0.3356, 0.108, 0.6305], ["Al", 0.2443, 0.5301, 0.8102], ["Al", 0.6862, 0.9037, 0.793], ["O", 0.7543, 0.6235, 0.6077], ["O", 0.2687, 0.7893, 0.822], ["Al", 0.7533, 0.4651, 0.498], ["Al", 0.6159, 0.8353, 0.8864], ["O", 0.2474, 0.244, 0.6268], ["O", 0.9644, 0.2976, 0.6968], ["O", 0.6106, 0.5171, 0.4857], ["Al", 0.713, 0.5193, 0.7125], ["O", 0.2401, 0.4066, 0.7718], ["Al", 0.0753, 0.1804, 0.7819], ["Al", 0.1732, 0.1205, 0.5159], ["O", 0.0158, 0.9671, 0.592], ["O", 0.2673, 0.2326, 0.5051], ["Al", 0.6105, 0.4694, 0.8931]]}, "structure_after_r2scan_melt": {"lattice_angstrom": [[11.782, 0.0, 0.0], [0.0, 11.782, 0.0], [0.0, 0.0, 32.962]], "sites_fractional": [["Ga", 0.0067, 0.9967, 0.4399], ["In", 0.2287, 0.2255, 0.4631], ["Ga", 0.9767, 0.4947, 0.4482], ["In", 0.2441, 0.726, 0.455], ["Ga", 0.5559, 0.0528, 0.4577], ["In", 0.7843, 0.2636, 0.4472], ["Ga", 0.4844, 0.4845, 0.4485], ["In", 0.7839, 0.7829, 0.4588], ["As", 0.1151, 0.3701, 0.4074], ["As", 0.3939, 0.1344, 0.4138], ["As", 0.1185, 0.8557, 0.4019], ["As", 0.3904, 0.6276, 0.4054], ["As", 0.6194, 0.374, 0.4067], ["As", 0.8959, 0.1295, 0.3992], ["As", 0.624, 0.8883, 0.4139], ["As", 0.8713, 0.6332, 0.4047], ["Ga", 0.007, 0.2587, 0.3568], ["In", 0.2553, 0.0074, 0.3632], ["Ga", 0.9965, 0.7451, 0.3572], ["In", 0.246, 0.4971, 0.3605], ["Ga", 0.4991, 0.2507, 0.3602], ["In", 0.7476, 0.0003, 0.3601], ["Ga", 0.5008, 0.76, 0.3612], ["In", 0.7439, 0.5013, 0.3591], ["As", 0.1151, 0.125, 0.3127], ["As", 0.385, 0.375, 0.3127], ["As", 0.1151, 0.625, 0.3127], ["As", 0.385, 0.875, 0.3127], ["As", 0.6151, 0.125, 0.3127], ["As", 0.885, 0.375, 0.3127], ["As", 0.6151, 0.625, 0.3127], ["As", 0.885, 0.875, 0.3127], ["Ga", 0.0, 0.0, 0.2681], ["In", 0.25, 0.25, 0.2681], ["Ga", 0.0, 0.5, 0.2681], ["In", 0.25, 0.75, 0.2681], ["Ga", 0.5, 0.0, 0.2681], ["In", 0.75, 0.25, 0.2681], ["Ga", 0.5, 0.5, 0.2681], ["In", 0.75, 0.75, 0.2681], ["As", 0.1151, 0.375, 0.2234], ["As", 0.385, 0.125, 0.2234], ["As", 0.1151, 0.875, 0.2234], ["As", 0.385, 0.625, 0.2234], ["As", 0.6151, 0.375, 0.2234], ["As", 0.885, 0.125, 0.2234], ["As", 0.6151, 0.875, 0.2234], ["As", 0.885, 0.625, 0.2234], ["Ga", 0.0, 0.25, 0.1787], ["In", 0.25, 0.0, 0.1787], ["Ga", 0.0, 0.75, 0.1787], ["In", 0.25, 0.5, 0.1787], ["Ga", 0.5, 0.25, 0.1787], ["In", 0.75, 0.0, 0.1787], ["Ga", 0.5, 0.75, 0.1787], ["In", 0.75, 0.5, 0.1787], ["As", 0.1151, 0.125, 0.134], ["As", 0.385, 0.375, 0.134], ["As", 0.1151, 0.625, 0.134], ["As", 0.385, 0.875, 0.134], ["As", 0.6151, 0.125, 0.134], ["As", 0.885, 0.375, 0.134], ["As", 0.6151, 0.625, 0.134], ["As", 0.885, 0.875, 0.134], ["Ga", 0.0056, 0.0002, 0.0847], ["In", 0.2529, 0.2422, 0.0852], ["Ga", 0.0027, 0.5005, 0.0846], ["In", 0.2374, 0.7568, 0.0895], ["Ga", 0.5031, 0.002, 0.0886], ["In", 0.7534, 0.246, 0.0868], ["Ga", 0.4875, 0.5074, 0.0877], ["In", 0.7569, 0.7521, 0.0879], ["As", 0.1346, 0.3878, 0.0392], ["As", 0.3938, 0.1182, 0.0383], ["As", 0.1159, 0.8753, 0.0375], ["As", 0.3586, 0.6235, 0.0414], ["As", 0.6081, 0.3736, 0.0471], ["As", 0.8946, 0.1356, 0.0378], ["As", 0.6194, 0.8765, 0.0452], ["As", 0.8825, 0.6216, 0.0356], ["Ga", 0.0014, 0.3653, 0.9841], ["In", 0.3052, 0.946, 0.9967], ["Ga", 0.9739, 0.6418, 0.9684], ["In", 0.2505, 0.5138, 0.9739], ["Ga", 0.5089, 0.2589, 0.9947], ["In", 0.7259, 0.0374, 0.002], ["Ga", 0.5005, 0.7364, 0.0054], ["In", 0.7256, 0.496, 0.9973], ["Al", 0.8726, 0.4946, 0.7543], ["Al", 0.5428, 0.8932, 0.61], ["O", 0.1653, 0.4341, 0.7825], ["O", 0.4188, 0.5574, 0.6323], ["O", 0.5186, 0.9853, 0.9], ["O", 0.6428, 0.1606, 0.5853], ["O", 0.3748, 0.6058, 0.9364], ["Al", 0.6831, 0.3103, 0.6044], ["Al", 0.3161, 0.9349, 0.6076], ["O", 0.737, 0.4469, 0.6278], ["Al", 0.4452, 0.9196, 0.8591], ["Al", 0.3423, 0.7021, 0.6474], ["O", 0.0619, 0.5561, 0.8781], ["O", 0.3496, 0.4404, 0.5544], ["O", 0.8993, 0.9192, 0.4781], ["Al", 0.9561, 0.7597, 0.7442], ["O", 0.6689, 0.8806, 0.7408], ["Al", 0.0809, 0.8809, 0.928], ["Al", 0.5145, 0.5242, 0.9442], ["O", 0.3091, 0.9844, 0.8655], ["Al", 0.2189, 0.7341, 0.5477], ["O", 0.2793, 0.6659, 0.5927], ["O", 0.1279, 0.0969, 0.8817], ["Al", 0.9832, 0.6073, 0.5455], ["O", 0.2226, 0.8399, 0.502], ["O", 0.5013, 0.2267, 0.5293], ["Al", 0.833, 0.252, 0.7539], ["Al", 0.1789, 0.9854, 0.5118], ["Al", 0.8079, 0.6347, 0.819], ["O", 0.2447, 0.6167, 0.511], ["O", 0.1619, 0.3667, 0.5057], ["O", 0.8315, 0.487, 0.8066], ["O", 0.5799, 0.4568, 0.6737], ["O", 0.521, 0.942, 0.8105], ["Al", 0.8368, 0.005, 0.9122], ["Al", 0.5663, 0.5099, 0.6208], ["O", 0.5926, 0.1687, 0.9588], ["Al", 0.2243, 0.6707, 0.7182], ["Al", 0.3069, 0.5207, 0.5976], ["Al", 0.7139, 0.383, 0.6836], ["Al", 0.0903, 0.4242, 0.8992], ["Al", 0.5713, 0.3482, 0.7678], ["O", 0.9543, 0.9481, 0.934], ["O", 0.999, 0.4595, 0.5612], ["Al", 0.4805, 0.3041, 0.8371], ["O", 0.594, 0.3993, 0.8223], ["O", 0.5348, 0.0594, 0.7312], ["O", 0.3604, 0.4095, 0.4693], ["Al", 0.7852, 0.1155, 0.836], ["Al", 0.7318, 0.6456, 0.9123], ["Al", 0.6369, 0.1378, 0.5294], ["O", 0.8555, 0.614, 0.5767], ["O", 0.8018, 0.2538, 0.8076], ["O", 0.1179, 0.0663, 0.4702], ["Al", 0.3539, 0.7198, 0.8122], ["Al", 0.2506, 0.0645, 0.9094], ["O", 0.9649, 0.8204, 0.6974], ["O", 0.8653, 0.2494, 0.6964], ["O", 0.2042, 0.5419, 0.696], ["O", 0.6713, 0.1453, 0.8683], ["Al", 0.0172, 0.3583, 0.5202], ["O", 0.1116, 0.1842, 0.762], ["O", 0.0198, 0.2508, 0.5588], ["O", 0.5502, 0.3751, 0.5952], ["O", 0.0698, 0.735, 0.9383], ["Al", 0.5866, 0.8854, 0.9345], ["Al", 0.2024, 0.4182, 0.6708], ["O", 0.6743, 0.2463, 0.6542], ["Al", 0.1789, 0.9299, 0.8443], ["O", 0.8758, 0.6546, 0.9242], ["Al", 0.8613, 0.4605, 0.5963], ["O", 0.1093, 0.741, 0.7507], ["O", 0.7227, 0.7692, 0.8107], ["O", 0.8448, 0.4673, 0.7015], ["O", 0.3608, 0.2102, 0.5861], ["O", 0.8977, 0.8785, 0.7764], ["O", 0.7205, 0.5948, 0.8613], ["O", 0.4294, 0.7672, 0.8602], ["Al", 0.5707, 0.1372, 0.906], ["Al", 0.4167, 0.1002, 0.5449], ["O", 0.1852, 0.4425, 0.6162], ["O", 0.2878, 0.0838, 0.5192], ["Al", 0.4403, 0.3201, 0.5651], ["O", 0.9132, 0.7258, 0.845], ["Al", 0.4377, 0.6238, 0.7438], ["Al", 0.8524, 0.3042, 0.9227], ["Al", 0.5865, 0.1351, 0.6343], ["O", 0.4671, 0.8577, 0.9697], ["Al", 0.9506, 0.3687, 0.6849], ["O", 0.9479, 0.3608, 0.7594], ["O", 0.4432, 0.9916, 0.5854], ["O", 0.4546, 0.1582, 0.6559], ["O", 0.49, 0.724, 0.7803], ["O", 0.0139, 0.3136, 0.9287], ["O", 0.1516, 0.228, 0.6264], ["Al", 0.6491, 0.4653, 0.8704], ["O", 0.7812, 0.0248, 0.6991], ["O", 0.8121, 0.9618, 0.8603], ["O", 0.8883, 0.8515, 0.5645], ["O", 0.4439, 0.3801, 0.959], ["O", 0.7795, 0.3719, 0.8813], ["O", 0.0697, 0.7202, 0.5615], ["Al", 0.3082, 0.1924, 0.6363], ["O", 0.3608, 0.3718, 0.8198], ["O", 0.8244, 0.0917, 0.5404], ["Al", 0.0924, 0.8621, 0.6776], ["O", 0.9922, 0.586, 0.4932], ["O", 0.2125, 0.9505, 0.9417], ["O", 0.0658, 0.5114, 0.9622], ["Al", 0.9024, 0.9676, 0.5292], ["O", 0.0949, 0.839, 0.8743], ["O", 0.6726, 0.5118, 0.9322], ["Al", 0.8101, 0.9829, 0.752], ["O", 0.2475, 0.0474, 0.6332], ["O", 0.714, 0.974, 0.9431], ["O", 0.8444, 0.3668, 0.9718], ["O", 0.8064, 0.317, 0.5739], ["O", 0.2351, 0.3962, 0.9161], ["O", 0.4846, 0.4831, 0.7444], ["O", 0.6573, 0.8189, 0.5934], ["O", 0.2914, 0.1485, 0.7071], ["O", 0.5101, 0.5154, 0.8879], ["Al", 0.1591, 0.0995, 0.7185], ["O", 0.1629, 0.9476, 0.7206], ["Al", 0.7736, 0.7535, 0.5696], ["O", 0.3844, 0.6858, 0.7011], ["O", 0.872, 0.1577, 0.9081], ["O", 0.5281, 0.2081, 0.7969], ["O", 0.7193, 0.0487, 0.7905], ["O", 0.004, 0.3283, 0.857], ["Al", 0.8657, 0.3638, 0.8358], ["Al", 0.091, 0.0839, 0.6317], ["Al", 0.0091, 0.184, 0.8794], ["Al", 0.0519, 0.8642, 0.5805], ["Al", 0.4363, 0.159, 0.7093], ["O", 0.0497, 0.979, 0.5433], ["Al", 0.0803, 0.3406, 0.6], ["O", 0.2169, 0.8724, 0.5762], ["O", 0.4908, 0.2854, 0.7259], ["O", 0.1058, 0.9753, 0.8], ["O", 0.0567, 0.9287, 0.6297], ["Al", 0.4542, 0.4041, 0.6959], ["O", 0.3174, 0.1685, 0.9362], ["O", 0.5378, 0.0267, 0.5146], ["Al", 0.2773, 0.467, 0.5076], ["O", 0.2071, 0.7628, 0.6716], ["O", 0.6424, 0.7579, 0.9202], ["O", 0.3174, 0.5984, 0.8429], ["O", 0.6019, 0.9891, 0.6496], ["O", 0.7288, 0.7177, 0.5181], ["Al", 0.8943, 0.1126, 0.6761], ["O", 0.5628, 0.6013, 0.9882], ["Al", 0.1663, 0.8722, 0.7667], ["O", 0.9583, 0.389, 0.6321], ["Al", 0.2807, 0.4891, 0.8058], ["Al", 0.0983, 0.3361, 0.7556], ["O", 0.7045, 0.3373, 0.7405], ["O", 0.9133, 0.3646, 0.4802], ["O", 0.9448, 0.1165, 0.8355], ["O", 0.9272, 0.1256, 0.6223], ["O", 0.9045, 0.1068, 0.7555], ["Al", 0.3561, 0.3033, 0.921], ["O", 0.6092, 0.5902, 0.5792], ["O", 0.8836, 0.6423, 0.7623], ["O", 0.2627, 0.8376, 0.806], ["Al", 0.6344, 0.9784, 0.7013], ["Al", 0.4061, 0.6263, 0.8847], ["Al", 0.6015, 0.8242, 0.7857], ["O", 0.4124, 0.829, 0.6303], ["O", 0.4709, 0.2505, 0.8872], ["Al", 0.6249, 0.616, 0.5292], ["Al", 0.8414, 0.8501, 0.8281], ["O", 0.5627, 0.5525, 0.4895], ["O", 0.0952, 0.3492, 0.7005], ["O", 0.6754, 0.1513, 0.477], ["Al", 0.0104, 0.6904, 0.8867], ["O", 0.3017, 0.6216, 0.7692], ["Al", 0.0184, 0.0955, 0.7912], ["Al", 0.8883, 0.1875, 0.5748], ["O", 0.0451, 0.0943, 0.6839], ["O", 0.3359, 0.3499, 0.6674], ["Al", 0.5709, 0.0712, 0.7853]]}, "structure_after_r2scan": {"lattice_angstrom": [[11.782, 0.0, 0.0], [0.0, 11.782, 0.0], [0.0, 0.0, 32.962]], "sites_fractional": [["Ga", 0.9994, 0.9945, 0.4407], ["In", 0.2296, 0.2251, 0.4635], ["Ga", 0.9755, 0.496, 0.4479], ["In", 0.2367, 0.7309, 0.455], ["Ga", 0.5499, 0.0518, 0.4569], ["In", 0.7822, 0.2651, 0.4473], ["Ga", 0.4842, 0.4868, 0.448], ["In", 0.7811, 0.7834, 0.4581], ["As", 0.1159, 0.3699, 0.408], ["As", 0.3899, 0.1333, 0.4126], ["As", 0.1131, 0.8559, 0.4029], ["As", 0.3856, 0.6322, 0.4055], ["As", 0.6184, 0.3728, 0.4062], ["As", 0.8926, 0.1297, 0.3995], ["As", 0.6213, 0.8862, 0.4134], ["As", 0.8722, 0.6332, 0.4051], ["Ga", 0.0079, 0.2574, 0.3572], ["In", 0.2547, 0.9998, 0.3625], ["Ga", 0.9961, 0.7444, 0.3567], ["In", 0.249, 0.4988, 0.3608], ["Ga", 0.4997, 0.2495, 0.3602], ["In", 0.7479, 0.999, 0.3595], ["Ga", 0.5015, 0.7555, 0.3603], ["In", 0.7449, 0.5, 0.3586], ["As", 0.1151, 0.125, 0.3127], ["As", 0.385, 0.375, 0.3127], ["As", 0.1151, 0.625, 0.3127], ["As", 0.385, 0.875, 0.3127], ["As", 0.6151, 0.125, 0.3127], ["As", 0.885, 0.375, 0.3127], ["As", 0.6151, 0.625, 0.3127], ["As", 0.885, 0.875, 0.3127], ["Ga", 0.0, 0.0, 0.2681], ["In", 0.25, 0.25, 0.2681], ["Ga", 0.0, 0.5, 0.2681], ["In", 0.25, 0.75, 0.2681], ["Ga", 0.5, 0.0, 0.2681], ["In", 0.75, 0.25, 0.2681], ["Ga", 0.5, 0.5, 0.2681], ["In", 0.75, 0.75, 0.2681], ["As", 0.1151, 0.375, 0.2234], ["As", 0.385, 0.125, 0.2234], ["As", 0.1151, 0.875, 0.2234], ["As", 0.385, 0.625, 0.2234], ["As", 0.6151, 0.375, 0.2234], ["As", 0.885, 0.125, 0.2234], ["As", 0.6151, 0.875, 0.2234], ["As", 0.885, 0.625, 0.2234], ["Ga", 0.0, 0.25, 0.1787], ["In", 0.25, 0.0, 0.1787], ["Ga", 0.0, 0.75, 0.1787], ["In", 0.25, 0.5, 0.1787], ["Ga", 0.5, 0.25, 0.1787], ["In", 0.75, 0.0, 0.1787], ["Ga", 0.5, 0.75, 0.1787], ["In", 0.75, 0.5, 0.1787], ["As", 0.1151, 0.125, 0.134], ["As", 0.385, 0.375, 0.134], ["As", 0.1151, 0.625, 0.134], ["As", 0.385, 0.875, 0.134], ["As", 0.6151, 0.125, 0.134], ["As", 0.885, 0.375, 0.134], ["As", 0.6151, 0.625, 0.134], ["As", 0.885, 0.875, 0.134], ["Ga", 0.0079, 0.9997, 0.0847], ["In", 0.2533, 0.2413, 0.0849], ["Ga", 0.0059, 0.4978, 0.0849], ["In", 0.2395, 0.7573, 0.0883], ["Ga", 0.5012, 0.0034, 0.0883], ["In", 0.7563, 0.2416, 0.0864], ["Ga", 0.4895, 0.5036, 0.0864], ["In", 0.7572, 0.7465, 0.0888], ["As", 0.1337, 0.3861, 0.0374], ["As", 0.3966, 0.1243, 0.0365], ["As", 0.1141, 0.8691, 0.0381], ["As", 0.3583, 0.6208, 0.0418], ["As", 0.6083, 0.371, 0.0448], ["As", 0.904, 0.1371, 0.0384], ["As", 0.6184, 0.8701, 0.0468], ["As", 0.8819, 0.6185, 0.0362], ["Ga", 0.9968, 0.3714, 0.9825], ["In", 0.2966, 0.954, 0.9976], ["Ga", 0.9709, 0.6486, 0.9692], ["In", 0.2473, 0.5157, 0.9732], ["Ga", 0.5075, 0.2667, 0.9909], ["In", 0.7601, 0.9997, 0.0066], ["Ga", 0.4952, 0.7401, 0.0055], ["In", 0.7208, 0.5024, 0.9965], ["Al", 0.8657, 0.5039, 0.7539], ["Al", 0.5402, 0.8982, 0.6098], ["O", 0.1517, 0.4499, 0.7816], ["O", 0.4201, 0.5638, 0.6318], ["O", 0.5135, 0.9936, 0.9], ["O", 0.6374, 0.1652, 0.5832], ["O", 0.3685, 0.6099, 0.9357], ["Al", 0.6817, 0.3132, 0.602], ["Al", 0.315, 0.9424, 0.6081], ["O", 0.7357, 0.4481, 0.6265], ["Al", 0.4397, 0.927, 0.8595], ["Al", 0.3405, 0.7086, 0.6464], ["O", 0.0528, 0.5647, 0.8779], ["O", 0.3491, 0.4474, 0.5541], ["O", 0.8932, 0.9206, 0.4779], ["Al", 0.9523, 0.7703, 0.7447], ["O", 0.665, 0.8898, 0.7402], ["Al", 0.074, 0.8899, 0.9289], ["Al", 0.5072, 0.5299, 0.9432], ["O", 0.3037, 0.9927, 0.8665], ["Al", 0.2195, 0.7408, 0.5481], ["O", 0.279, 0.6712, 0.5925], ["O", 0.1215, 0.1087, 0.8817], ["Al", 0.9826, 0.6126, 0.5439], ["O", 0.2239, 0.8441, 0.5031], ["O", 0.4982, 0.2326, 0.527], ["Al", 0.8287, 0.2592, 0.7535], ["Al", 0.1765, 0.9894, 0.5117], ["Al", 0.8041, 0.6452, 0.8197], ["O", 0.2445, 0.6219, 0.5098], ["O", 0.1603, 0.3703, 0.5048], ["O", 0.8271, 0.4969, 0.8065], ["O", 0.5782, 0.4594, 0.6714], ["O", 0.5172, 0.9517, 0.8112], ["Al", 0.8285, 0.0131, 0.913], ["Al", 0.568, 0.5131, 0.6193], ["O", 0.5841, 0.1939, 0.9513], ["Al", 0.2245, 0.6763, 0.7176], ["Al", 0.3078, 0.527, 0.5975], ["Al", 0.7101, 0.3838, 0.6825], ["Al", 0.0797, 0.4319, 0.8975], ["Al", 0.5651, 0.3589, 0.7664], ["O", 0.9447, 0.9547, 0.9362], ["O", 0.0006, 0.466, 0.5607], ["Al", 0.4704, 0.3162, 0.834], ["O", 0.5897, 0.4077, 0.8218], ["O", 0.5326, 0.0686, 0.7308], ["O", 0.3586, 0.4163, 0.469], ["Al", 0.7781, 0.1245, 0.8355], ["Al", 0.7238, 0.6547, 0.9125], ["Al", 0.6289, 0.1414, 0.5283], ["O", 0.8544, 0.6166, 0.5755], ["O", 0.7983, 0.2615, 0.8072], ["O", 0.1139, 0.0669, 0.4696], ["Al", 0.3515, 0.728, 0.8117], ["Al", 0.242, 0.0745, 0.9094], ["O", 0.9591, 0.8287, 0.6974], ["O", 0.8602, 0.2602, 0.6946], ["O", 0.2159, 0.5485, 0.6941], ["O", 0.6571, 0.1506, 0.8646], ["Al", 0.0163, 0.3634, 0.5197], ["O", 0.1092, 0.193, 0.7625], ["O", 0.0195, 0.2573, 0.5586], ["O", 0.5487, 0.3806, 0.592], ["O", 0.0645, 0.7428, 0.9397], ["Al", 0.5801, 0.8974, 0.9362], ["Al", 0.2023, 0.4239, 0.6698], ["O", 0.6704, 0.2496, 0.6521], ["Al", 0.1763, 0.9348, 0.8451], ["O", 0.8701, 0.6642, 0.9246], ["Al", 0.8614, 0.4646, 0.5954], ["O", 0.1084, 0.7493, 0.7503], ["O", 0.7171, 0.7789, 0.811], ["O", 0.8398, 0.4785, 0.7007], ["O", 0.3602, 0.2179, 0.5847], ["O", 0.8931, 0.888, 0.7768], ["O", 0.7163, 0.6045, 0.8613], ["O", 0.4206, 0.7756, 0.8604], ["Al", 0.556, 0.1486, 0.9019], ["Al", 0.4124, 0.1057, 0.5444], ["O", 0.1857, 0.4526, 0.6157], ["O", 0.2852, 0.0911, 0.5171], ["Al", 0.4389, 0.3268, 0.5622], ["O", 0.9069, 0.7364, 0.8452], ["Al", 0.4397, 0.6344, 0.7431], ["Al", 0.8419, 0.3106, 0.9228], ["Al", 0.5805, 0.1381, 0.6328], ["O", 0.462, 0.8658, 0.9708], ["Al", 0.9472, 0.38, 0.684], ["O", 0.941, 0.3685, 0.7577], ["O", 0.4418, 0.9994, 0.5844], ["O", 0.4488, 0.1609, 0.6552], ["O", 0.4876, 0.7337, 0.7801], ["O", 0.0043, 0.3177, 0.9271], ["O", 0.1487, 0.2375, 0.6267], ["Al", 0.6453, 0.4736, 0.8691], ["O", 0.7787, 0.0363, 0.6987], ["O", 0.8059, 0.9725, 0.861], ["O", 0.8864, 0.8566, 0.5654], ["O", 0.4337, 0.3899, 0.9575], ["O", 0.7756, 0.3806, 0.8806], ["O", 0.0693, 0.7259, 0.5599], ["Al", 0.306, 0.2017, 0.636], ["O", 0.3584, 0.3876, 0.814], ["O", 0.825, 0.0955, 0.5394], ["Al", 0.0899, 0.8684, 0.6778], ["O", 0.9933, 0.5891, 0.4921], ["O", 0.2011, 0.9631, 0.9428], ["O", 0.0576, 0.5137, 0.9609], ["Al", 0.8999, 0.9694, 0.5292], ["O", 0.0914, 0.8482, 0.8758], ["O", 0.6667, 0.5171, 0.9316], ["Al", 0.8056, 0.9923, 0.7514], ["O", 0.243, 0.0551, 0.6318], ["O", 0.7087, 0.9822, 0.9455], ["O", 0.838, 0.3711, 0.9718], ["O", 0.808, 0.3222, 0.5725], ["O", 0.2266, 0.4038, 0.9142], ["O", 0.488, 0.4954, 0.7421], ["O", 0.6554, 0.8268, 0.5918], ["O", 0.2862, 0.1575, 0.7068], ["O", 0.5044, 0.5255, 0.8862], ["Al", 0.1551, 0.1081, 0.719], ["O", 0.1609, 0.9554, 0.7209], ["Al", 0.7712, 0.7572, 0.5699], ["O", 0.3837, 0.6981, 0.7001], ["O", 0.8632, 0.1655, 0.9073], ["O", 0.5179, 0.2189, 0.7955], ["O", 0.7149, 0.0574, 0.7893], ["O", 0.9995, 0.3381, 0.8557], ["Al", 0.8615, 0.3729, 0.8351], ["Al", 0.0879, 0.0921, 0.632], ["Al", 0.0011, 0.1941, 0.8795], ["Al", 0.0497, 0.8692, 0.5802], ["Al", 0.4321, 0.1669, 0.7086], ["O", 0.0479, 0.9819, 0.5423], ["Al", 0.0787, 0.3515, 0.5997], ["O", 0.2151, 0.8774, 0.5768], ["O", 0.4846, 0.2966, 0.7241], ["O", 0.1023, 0.9847, 0.8005], ["O", 0.0553, 0.9346, 0.6297], ["Al", 0.4509, 0.4158, 0.6945], ["O", 0.3112, 0.1775, 0.9361], ["O", 0.5301, 0.0289, 0.5133], ["Al", 0.2739, 0.4727, 0.507], ["O", 0.2014, 0.7669, 0.6714], ["O", 0.6357, 0.769, 0.9207], ["O", 0.3071, 0.6062, 0.8414], ["O", 0.5964, 0.9924, 0.6493], ["O", 0.7246, 0.7249, 0.5176], ["Al", 0.8902, 0.1227, 0.6754], ["O", 0.5614, 0.6082, 0.9863], ["Al", 0.1619, 0.8818, 0.7669], ["O", 0.9617, 0.4004, 0.6314], ["Al", 0.273, 0.5011, 0.8031], ["Al", 0.0913, 0.3447, 0.755], ["O", 0.7001, 0.3438, 0.7391], ["O", 0.9145, 0.3653, 0.4794], ["O", 0.9398, 0.1254, 0.8355], ["O", 0.9268, 0.132, 0.6215], ["O", 0.9011, 0.1153, 0.755], ["Al", 0.3475, 0.3121, 0.9197], ["O", 0.6093, 0.5992, 0.578], ["O", 0.8756, 0.6525, 0.7623], ["O", 0.2591, 0.8464, 0.8057], ["Al", 0.6334, 0.9865, 0.701], ["Al", 0.3962, 0.6323, 0.8834], ["Al", 0.5985, 0.835, 0.7856], ["O", 0.4106, 0.8366, 0.6301], ["O", 0.4541, 0.2609, 0.8831], ["Al", 0.6221, 0.6197, 0.5277], ["Al", 0.837, 0.8611, 0.8282], ["O", 0.5647, 0.5543, 0.4881], ["O", 0.0905, 0.3615, 0.6998], ["O", 0.672, 0.1528, 0.4765], ["Al", 0.0016, 0.6997, 0.8879], ["O", 0.3022, 0.6307, 0.7679], ["Al", 0.0137, 0.1047, 0.7912], ["Al", 0.8888, 0.1917, 0.5733], ["O", 0.0406, 0.1041, 0.6842], ["O", 0.3345, 0.3541, 0.6657], ["Al", 0.5659, 0.0817, 0.7862]]}, "definitions": "The barrier for holes is the channel's valence edge less the insulator's, and that for electrons is the insulator's conduction edge less the channel's. By our own rule, the glass's valence edge passes over one filled level for every 20 anions, which in oxides usually puts it 0.2 to 0.7 eV under the highest, and with nitrogen can put it further. Its conduction edge passes over up to as many empty levels that are spread over fewer than ten atoms.", "run_times": ["r²SCAN and HSE06 on the channel's crystal in our DFT code (8 atoms): 279 s on 16 vCPUs (AMD EPYC).", "melt, quench and vibrations of the glass with PET-MAD, 6 runs (125 atoms): 1,840 to 2,189 s each on 4 vCPUs (Intel Xeon).", "r²SCAN relaxation of the glass in our DFT code, 6 runs (125 atoms): 111 to 282 s each on 16 vCPUs (AMD EPYC, Intel Xeon).", "levels of the glass in our DFT code, once with HSE06 and twice with dielectric-dependent PBE0, 6 runs (125 atoms): 141 to 354 s each on 16 vCPUs (AMD EPYC, Intel Xeon).", "melt and quench of the insulator on the channel with PET-MAD, 4 runs (270 atoms): 968 to 1,706 s each on 16 vCPUs (AMD EPYC, Intel Xeon).", "r²SCAN dynamics of the stack in our DFT code, 156 runs (270 atoms): 888 to 6,312 s each on 16 vCPUs (AMD EPYC, Intel Xeon).", "r²SCAN relaxation of the stack in our DFT code, 8 runs (270 atoms): 212 to 623 s each on 16 vCPUs (AMD EPYC, Intel Xeon)."]}